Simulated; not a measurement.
{"formula": "CrGePO", "space_group": "P4/nmm", "property": "electric field gradients and quadrupole couplings", "method": {"name": "r²SCAN", "program": "dft", "known_error": "In our tests on 74 crystals, none a known magnet or with a U, 83 quadrupole couplings lay typically 10% from the measured ones, but small ones can be far off, and in four salts with nearly degenerate d orbitals Fe's Mössbauer splittings were mostly 1.6 to 3 times too large."}, "notes": ["The gradients are for atoms at rest. Vzz is the tensor's principal value of largest size. A coupling is the size of eQVzz/h, for the isotope's tabulated quadrupole moment Q (Stone, IAEA, INDC(NDS)-0833, 2021).", "The remaining notes are on the crystal's structure and ground state.", "r²SCAN can give a metal moments that are too large, or that the real one lacks, and can choose the wrong order."], "caution": "Some of these results are doubtful; see the notes after them.", "structure": {"origin_choice": 2, "cell": {"a": 4.115, "c": 8.16}, "sites": [["Cr", "2c", 0.25, 0.25, 0.5248], ["Ge", "2a", 0.75, 0.25, 0], ["P", "2c", 0.25, 0.25, 0.8459], ["O", "2b", 0.75, 0.25, 0.5]], "relaxed_in": "r²SCAN", "starting_structure": "a calculated one from the Open Quantum Materials Database"}, "values": {"sites": {"Cr": {"Vzz_1e21_V_per_m2": -0.22, "asymmetry": 0.21, "isotope": "53Cr", "quadrupole_coupling_size_MHz": 0.802, "highest_NQR_line_MHz": 0.404}, "Ge": {"Vzz_1e21_V_per_m2": -2.84, "asymmetry": 0.04, "isotope": "73Ge", "quadrupole_coupling_size_MHz": 13.5, "highest_NQR_line_MHz": 2.24}, "P": {"Vzz_1e21_V_per_m2": -4.63, "asymmetry": 0.08}, "O": {"Vzz_1e21_V_per_m2": -5.68, "asymmetry": 0.04, "Vzz_axis": "along c", "isotope": "17O", "quadrupole_coupling_size_MHz": 3.52, "highest_NQR_line_MHz": 1.05}}}, "ground_state": {"method": "r²SCAN", "program": "dft", "energy_above_hull_meV_per_atom": 459, "magnetic_order": "antiferromagnetic"}, "notes_on_the_results": {"notes": ["By Löwdin's projections, O's p orbital along the axis of Vzz holds 1.80 electrons, and the two across it 1.66 each on average. These counts move charge from anions to cations, so they compare only between sites with like neighbours, and to about 0.03 electron. In our tests an imbalance of under 0.2 electron followed the gradient poorly.", "At Cr, Ge and P, a coarser mesh of k-points may change the gradient by up to a quarter, or by 0.04 × 10²¹ V/m² where it is small.", "The gradients are those of the magnetic state, whose order, uneven filling of the orbitals or slight distortion can give a site a gradient or an asymmetry that the structure's symmetry forbids. Where it makes a site's atoms differ, the largest is given. Vzz runs from −5.68 to −5.49 at O and from −2.84 to −2.69 at Ge. An NQR line leaves out the hyperfine field of that order, which would split it.", "The remaining notes are on the crystal's structure and ground state.", "The crystal's relaxation moved far from the starting structure.", "In its magnetic order, a distortion strains the crystal by up to 0.3%, which is averaged out in the structure that is given."]}, "run_times": {"this_property": ["r²SCAN single point with electric field gradients, 2 runs (32 atoms, spin-polarised): 75 s (96 k-points) and 2.4 min (225 k-points) on 16 vCPUs (AMD EPYC).", "r²SCAN single point (32 atoms, 144 k-points, spin-polarised): 92 s on 16 vCPUs (AMD EPYC).", "Together these used 82 vCPU-minutes."]}}